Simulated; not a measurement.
{"formula": "LaFe2PN", "space_group": "Cmcm", "property": "magnetic ground state among collinear orders", "method": {"name": "r²SCAN", "program": "dft", "known_error": "On metals of V to Ni other than oxides and halides in our tests, it told rightly whether a magnet has a net moment or is an antiferromagnet in 82 of 96, made strong magnets' net moments 14% too large on average, and gave moments to 13 of 22 that have no magnetic order. Its competing phases and elements may have used any of our builds. Put on one zero, their energies agreed within 0.13 meV per atom in nine of ten, but about one magnetic run in fifty ended in another state."}, "notes": ["The moments are spins alone, and a site's is that within a sphere whose radius is about 0.4 of its atom's shortest bond.", "Plain r²SCAN's moments in the antiferromagnetic metals that we tested were about right where the measured ones are large, but 1 to 2 μB too high where those are about 2 μB or less. Plain r²SCAN also gives moments, small or large, to many metals that have no magnetic order.", "r²SCAN puts the magnetic metals Cr, Fe and Co too low in energy beside many of their compounds, so this crystal's energy above the hull may be too high."], "caution": "Some of these results are doubtful; see the notes after them.", "values": {"magnetic_order": "antiferromagnetic", "kind_of_order_is_decided_in_this_method": true, "net_moment_μB_per_formula_unit": 0.0, "site_moments_μB": {"Fe": [2.53, -2.53]}, "list_of_orders": [{"order": "the ground state's order (spins opposed in none of the Fe–Fe pairs at 2.63 Å, all at 2.76 Å and all at 3.96 Å)", "energy_meV_per_magnetic_atom": -81}, {"order": "spins opposed in none of the Fe–Fe pairs at 2.63 Å, all at 2.76 Å and none at 3.96 Å", "energy_meV_per_magnetic_atom": -58}, {"order": "spins opposed in none of the Fe–Fe pairs at 2.63 Å, none at 2.76 Å and all at 3.96 Å", "energy_meV_per_magnetic_atom": -28}, {"order": "parallel spins", "energy_meV_per_magnetic_atom": 0}]}, "structure": {"cell": {"a": 3.698, "b": 10.959, "c": 7.157}, "sites": [["La", "4c", 0, 0.4599, 0.25], ["Fe", "8f", 0, 0.1742, 0.0497], ["P", "4c", 0, 0.7328, 0.25], ["N", "4a", 0, 0, 0]], "relaxed_in": "r²SCAN", "starting_structure": "a calculated one, made by putting other elements into a structure from the Materials Project or the Crystallography Open Database and relaxing it with the learned potential PET-OMat"}, "ground_state": {"method": "r²SCAN", "program": "dft", "energy_above_hull_meV_per_atom": 7}, "notes_on_the_results": {"notes": ["By their coarse meshes of k-points, the list's energies can be several meV off.", "Spins are parallel out to 2.59 Å, and opposed in all of the Fe–Fe pairs at 2.87 Å and in none at 3.70 Å. The pairs that N bridges at over 140° are Fe–N–Fe at 3.88 Å (180°), all opposed.", "This is the lowest state found from 14 collinear starts. The list's distances and energies, per Fe, are from rougher runs with fewer k-points, on the structure relaxed from parallel spins. With the two compared states relaxed and with the full k-points, this state lies 106 meV per Fe below parallel spins. The list leaves out further states, from +8.9 up."]}}